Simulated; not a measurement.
{"formula": "Ca3Si8P14", "space_group": "P2_1/c", "property": "point defect", "of": {"defect": "Ca vacancy", "site": ["Ca", "4e", 0.3322, 0.1542, 0.8254]}, "method": {"name": "r²SCAN supercell at one k-point, searched from several starting structures in PBEsol, corrected for its size, and set against HSE06's band edges", "program": "VASP 6.6.1, with our DFT code for the band edges and the permittivity, and pydefect 0.10.1 for the correction", "known_error": "This sort of defect wasn't checked systematically, but donors' levels deeper than 0.1 eV were 0.4 eV from measured ones on average, and anion vacancies' 0.6 eV; formation energies were 0.5 eV off for Schottky and Frenkel pairs, nearly all in halides, and a like calculation of neutral oxygen vacancies was 0.8 eV off."}, "notes": ["Two or more of the vacancy's holes can bond the anions around it in many ways, and the search began from few of those. In our tests on cations' vacancies a wider one lowered some states by over 1 eV, and changed the stable charges of 25 of 38, mostly by adding a positive one low in the gap. So at the charges that hold that many holes the energy may be too high, and a stable charge or a level may be missing or wrong.", "The remaining notes are on the crystal's structure and ground state.", "The gap in r²SCAN is typically 20 to 30% too narrow, by our tests."], "caution": "Some of these results are doubtful; see the notes after them.", "structure": {"cell": {"a": 12.176, "b": 13.566, "c": 6.248, "beta": 90.85}, "sites": [["Ca", "2a", 0, 0, 0], ["Ca", "4e", 0.3322, 0.1542, 0.8254], ["Si", "4e", 0.0834, 0.1872, 0.4632], ["Si", "4e", 0.111, 0.6859, 0.0417], ["Si", "4e", 0.3476, 0.5467, 0.8833], ["Si", "4e", 0.3499, 0.6879, 0.3829], ["P", "4e", 0.141, 0.0537, 0.6422], ["P", "4e", 0.1458, 0.1786, 0.129], ["P", "4e", 0.1628, 0.5471, 0.8732], ["P", "4e", 0.167, 0.6736, 0.3871], ["P", "4e", 0.4088, 0.1031, 0.2876], ["P", "4e", 0.4174, 0.5535, 0.2241], ["P", "4e", 0.4244, 0.6795, 0.7165]], "relaxed_in": "r²SCAN", "starting_structure": "a calculated one from the Materials Project"}, "values": {"host_band_gap_eV": 1.53, "stable_charges": [0, -1, -2], "further_charges_may_be_stable": true, "transition_levels": [{"charges": "0/-1", "above_valence_band_eV": null, "below_conduction_band_eV": null}, {"charges": "-1/-2", "above_valence_band_eV": 0.51, "below_conduction_band_eV": 1.01}], "formation_energy_with_fermi_level_at_valence_band_top_eV": {"0": 2.22, "-1": 2.33, "-2": 2.85}, "formation_energy_with_fermi_level_in_mid_gap_eV": 1.32, "growth_for_these_energies": {"favours_the_defect": "most", "chemical_potentials_from_elements_at_0_K_eV": {"Ca": -2.89}, "in_equilibrium_with": ["solid SiP from the Materials Project", "solid SiP₂ from the Materials Project"]}, "opposite_growth": {"chemical_potentials_from_elements_at_0_K_eV": {"Ca": -2.77}, "in_equilibrium_with": ["solid SiP from the Materials Project", "solid Ca₃Si₂P₄ from the Materials Project"], "adds_to_formation_energy_eV": 0.12}, "unpaired_electrons": {"0": 0, "-1": 1, "-2": 0}, "capture_of_a_carrier": {"charge_before": -1, "captures": "electron", "zero_phonon_line_eV": 1.01, "relaxation_energy_eV": 0.12, "mean_phonon_energy_meV": 31, "huang_rhys_factor": 4.0, "classical_barrier_to_nonradiative_capture_eV": 1.6, "emission_peak_if_radiative_eV": 0.89, "emission_width_at_300_K_eV": 0.2}}, "ground_state": {"method": "r²SCAN", "program": "our DFT code", "energy_above_hull_meV_per_atom": 0, "magnetic_order": "none"}, "notes_on_the_results": {"notes": ["Charges from +2 to −2 were calculated, in a supercell of 100 atoms whose images lie 12.5 Å apart. There, at one mean-value k-point, away from Γ, VASP relaxed 15 defect structures with PBEsol, and then, with r²SCAN, the best at each charge that the defect held. A relaxation stops, often at its first step in the second functional, once it is predicted to gain under 4 meV more in the first or 8 meV in the second, and that gain is counted. One that runs out of steps may have up to 50 meV left. The size correction (after Kumagai and Oba) uses a static permittivity of 13.0 to 14.6 by axis. Of two sites it is on the one that is lowest at a charge of 0, by 0.38 eV in PBEsol. Its other charges were started only there, and on another site its levels may differ.", "Aligned by the mean electrostatic potential, HSE06's valence-band top lies 0.27 eV below r²SCAN's, and its conduction-band bottom 0.12 eV above r²SCAN's, whose gap is 1.13 eV with the supercell's settings. Unless it is said below, a deep level stays put while those edges move, so its depth changes by that edge's shift.", "It isn't clear whether one of its orbitals shifts with a band edge from r²SCAN to HSE06, which leaves its donor level and its acceptor level unsettled.", "At a charge of 0, its 7 nearest P (at first 2.92 to 3.43 Å away) move by up to 0.2 Å outwards and 0.2 Å inwards. At a charge of −1, with one unpaired electron and 38% of the atoms' spin on one P, its 7 nearest P (at first 2.92 to 3.43 Å away) move by up to 0.2 Å outwards and 0.1 Å inwards. At a charge of −2, its 7 nearest P (at first 2.92 to 3.43 Å away) move by up to 0.2 Å outwards and 0.1 Å inwards.", "At a charge of −1 the defect can capture an electron from the conduction-band bottom, which frees 1.01 eV. The atoms then move, by 1.6 amu^½ Å in mass-weighted distance, and give 0.12 eV to phonons, so the emission peaks at 0.89 eV. Of that relaxation, 0.04 eV is the correction for the cell's size, mostly for the ions' polarisation beyond it. The motion and its forces are only those within the cell. By the forces that set off that motion, the phonons' mean energy is 31 meV, and so the Huang–Rhys factor is 4.0. That makes the band 0.15 eV wide at half its height in the cold, and 0.20 eV at 300 K. The two states' parabolas cross 1.6 eV up, which is the classical barrier to capture without light. Any error in HSE06's gap passes into these energies. Stiff modes rule the phonons' mean energy, so the Huang–Rhys factor is a lower bound. In our tests in GaN, this method's emission peaks were 0.15 to 0.9 eV too low.", "These numbers aren't settled, and are only for information. Counted from the valence-band top, the runs put the level (0/−1) at 0.12 eV.", "With the Fermi level less than 0.10 eV below the conduction-band bottom its energy is below zero, so it would form until it had pushed the Fermi level back."]}, "run_times": {"this_property": ["Our DFT code, r²SCAN single point (50 atoms, 12 k-points): 9 s on 16 vCPUs (AMD EPYC).", "Our DFT code, HSE06 single point with band energies (50 atoms, 6 k-points, bands at 4 k-points): 3.7 min on 32 vCPUs (AMD EPYC).", "Our DFT code, r²SCAN single point with band energies (50 atoms, 45 k-points, bands at 4 k-points): 20 s on 16 vCPUs (AMD EPYC).", "Our DFT code, r²SCAN DFPT Γ-point phonons, permittivity and Born charges with their ground state (50 atoms, 20 k-points, further k-points of its own for the field's response): 7.1 min on 16 vCPUs (AMD EPYC).", "pydefect, finite-size charge corrections, 15 runs: 2 to 4 s each on 4 vCPUs, summing to 37 s.", "Its runs, timed or not, include those on the perfect crystal, and any on an element, but not those behind its hull of competing phases."]}}